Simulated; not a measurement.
{"material": "amorphous SiO₂ on InAlAs₂", "family": "amorphous insulators on silicon, germanium and other cubic channels", "design": {"channel": "InAlAs2", "host": "Si", "guest": null, "share": 0.1, "nitrogen": 0}, "what": "one periodic stack of amorphous SiO₂ and InAlAs₂(001), with two interfaces", "formula": "Al24In24As40O118Si53", "method": "A stack is periodic, with two abrupt interfaces on InAlAs₂(001), and has no native oxide, interlayer, hydrogen or fixed charge. Both of the channel's faces end in Al and In. The insulator has just enough extra anions to take the electrons of the faces' cut bonds. The channel is an unstrained, ordered cell of eight atoms, and not a random alloy. The insulator was melted and quenched between the faces by the learned potential PET-MAD, with every mass set to 25 u, under restraints that keep the channel whole, its back bonds free of anions, the anions apart and the film unpolarised. Then r²SCAN relaxed it for up to about eight steps at one k-point, with the channel's inner planes held, and lined up the two sides by the potentials at their atoms. The insulator's edges are medians over 6 cells of the glass alone, which PET-MAD quenched and r²SCAN relaxed. They are from PBE0 with 1/ε∞ of exact exchange, in one snapshot of PET-MAD's zero-point and 300 K vibrations. The channel's edges are HSE06's at r²SCAN's lattice, with the valence edge raised as spin–orbit coupling raises r²SCAN's. The code is our DFT code, but for the channel's lattice and spin–orbit shift and the glass's ε∞, which are VASP's.", "check_against_measurements": {"summary": "This method failed its check, against internal photoemission from one group on 12 channels and photoemission from seven groups on silicon. Between channels, a change in the insulator's conduction edge over the channel's valence edge was 0.68 eV off (root mean square), where 0.5 was allowed and predicting no change gives 0.70. A change of insulator was 0.69 eV off for electrons, against 0.64, and 0.87 for holes, against 0.92. Without silica, both were about twice as far off as predicting no change. Against internal photoemission, the conduction edges of insulators other than silica lay 0.5 eV too low on silicon, on average, and 0.5 eV too high on germanium. Barriers for holes were 0.7 eV too high on average, and Al₂O₃'s and HfO₂'s on silicon 0.9 to 2.3 eV too high. Nine of the alloy channels weren't compared, SiGe among them. The channel's gap, which the barrier for electrons subtracts, is unchecked, as are the density, the permittivity and the bonds.", "properties": {}}, "caveats": ["The potential feels no long-range field, and it sets where the ions near the interface end up, and so the interface's dipole. Melting eight pairs again in r²SCAN moved their mean barriers by up to 0.7 eV, and the standard errors leave that out.", "A stack has a gap if r²SCAN gives it over 0.3 eV at its one k-point. The others are averaged in, and the mean is unsound if they are the majority.", "By our own rule, a cell is partly crystallised if its cations' strongest Bragg peak is over half a perfect crystal's. Glassy ones have 0.15 to 0.4 of it, and some lie between.", "The hybrid's gaps of these glasses can miss those of real films by about 2 eV either way. Silica's is 9.9 eV against a measured 8.9 (Afanas'ev and Stesmans, 2000)."], "this_stack": {"electron_barrier_ev": 3.739, "hole_barrier_ev": 4.73, "r2scan_gap_at_one_k_point_ev": 1.581}, "mean_of_all_stacks": {"electron_barrier_ev": 3.453, "hole_barrier_ev": 5.015, "percent_with_a_gap": 90.0}, "partly_crystallised": false, "strongest_bragg_peak_of_the_cations": 0.167, "mean_atom_of_the_channel_faces": {"bonds_to_insulator_anions": 2.125, "bonds_to_insulator_cations": 0.062, "bonds_along_the_face": 0.0, "share_with_under_four_bonds": 0.125}, "largest_force_left_ev_angstrom": 0.489, "quench_ps": 13.8, "structure_from_learned_potential": {"lattice_angstrom": [[11.771, 0.0, 0.0], [0.0, 11.771, 0.0], [0.0, 0.0, 33.158]], "sites_fractional": [["Al", 0.0125, 0.995, 0.4517], ["In", 0.2844, 0.2918, 0.4348], ["Al", 0.0437, 0.5108, 0.4418], ["In", 0.2518, 0.7549, 0.4388], ["Al", 0.4772, 0.0036, 0.4443], ["In", 0.7587, 0.255, 0.4524], ["Al", 0.514, 0.5155, 0.447], ["In", 0.7838, 0.7701, 0.4381], ["As", 0.1249, 0.3821, 0.3921], ["As", 0.3955, 0.1373, 0.3956], ["As", 0.1058, 0.8726, 0.3972], ["As", 0.4088, 0.6446, 0.3991], ["As", 0.6215, 0.3758, 0.4048], ["As", 0.9088, 0.1434, 0.4051], ["As", 0.6203, 0.8882, 0.4028], ["As", 0.9062, 0.6234, 0.3998], ["Al", 0.0046, 0.2515, 0.3536], ["In", 0.2474, 0.001, 0.3564], ["Al", 0.0031, 0.7506, 0.3525], ["In", 0.2684, 0.5185, 0.3543], ["Al", 0.5119, 0.2614, 0.3539], ["In", 0.764, 0.0168, 0.3596], ["Al", 0.5144, 0.7657, 0.3542], ["In", 0.7548, 0.5013, 0.3576], ["As", 0.1142, 0.125, 0.3106], ["As", 0.3858, 0.375, 0.3106], ["As", 0.1142, 0.625, 0.3106], ["As", 0.3858, 0.875, 0.3106], ["As", 0.6142, 0.125, 0.3106], ["As", 0.8858, 0.375, 0.3106], ["As", 0.6142, 0.625, 0.3106], ["As", 0.8858, 0.875, 0.3106], ["Al", 0.0, 0.0, 0.2662], ["In", 0.25, 0.25, 0.2662], ["Al", 0.0, 0.5, 0.2662], ["In", 0.25, 0.75, 0.2662], ["Al", 0.5, 0.0, 0.2662], ["In", 0.75, 0.25, 0.2662], ["Al", 0.5, 0.5, 0.2662], ["In", 0.75, 0.75, 0.2662], ["As", 0.1142, 0.375, 0.2219], ["As", 0.3858, 0.125, 0.2219], ["As", 0.1142, 0.875, 0.2219], ["As", 0.3858, 0.625, 0.2219], ["As", 0.6142, 0.375, 0.2219], ["As", 0.8858, 0.125, 0.2219], ["As", 0.6142, 0.875, 0.2219], ["As", 0.8858, 0.625, 0.2219], ["Al", 0.0, 0.25, 0.1775], ["In", 0.25, 0.0, 0.1775], ["Al", 0.0, 0.75, 0.1775], ["In", 0.25, 0.5, 0.1775], ["Al", 0.5, 0.25, 0.1775], ["In", 0.75, 0.0, 0.1775], ["Al", 0.5, 0.75, 0.1775], ["In", 0.75, 0.5, 0.1775], ["As", 0.1142, 0.125, 0.1331], ["As", 0.3858, 0.375, 0.1331], ["As", 0.1142, 0.625, 0.1331], ["As", 0.3858, 0.875, 0.1331], ["As", 0.6142, 0.125, 0.1331], ["As", 0.8858, 0.375, 0.1331], ["As", 0.6142, 0.625, 0.1331], ["As", 0.8858, 0.875, 0.1331], ["Al", 0.9924, 0.0015, 0.0872], ["In", 0.249, 0.2483, 0.0894], ["Al", 0.0004, 0.4938, 0.0892], ["In", 0.247, 0.7515, 0.0893], ["Al", 0.4998, 0.0017, 0.089], ["In", 0.7598, 0.2403, 0.0879], ["Al", 0.4976, 0.5065, 0.0911], ["In", 0.7443, 0.7561, 0.0885], ["As", 0.0949, 0.3512, 0.0456], ["As", 0.3919, 0.1287, 0.0445], ["As", 0.0994, 0.86, 0.044], ["As", 0.3844, 0.6275, 0.0451], ["As", 0.6076, 0.375, 0.0515], ["As", 0.8694, 0.1025, 0.0394], ["As", 0.5998, 0.8702, 0.0423], ["As", 0.8753, 0.6189, 0.0486], ["Al", 0.0082, 0.1927, 0.9936], ["In", 0.2485, 0.988, 0.0116], ["Al", 0.9925, 0.7167, 0.9992], ["In", 0.2501, 0.4763, 0.0165], ["Al", 0.4798, 0.2879, 0.0018], ["In", 0.6763, 0.0044, 0.9867], ["Al", 0.4752, 0.755, 0.9948], ["In", 0.7561, 0.474, 0.0072], ["Si", 0.198, 0.8154, 0.6207], ["O", 0.8366, 0.9178, 0.8104], ["O", 0.7555, 0.3445, 0.5055], ["O", 0.2513, 0.7346, 0.5855], ["O", 0.6811, 0.7602, 0.8048], ["O", 0.8449, 0.5028, 0.6842], ["Si", 0.4326, 0.9352, 0.8526], ["O", 0.1211, 0.8687, 0.8898], ["Si", 0.9687, 0.9114, 0.7955], ["O", 0.7491, 0.9368, 0.5295], ["O", 0.2681, 0.7875, 0.6623], ["O", 0.8668, 0.9392, 0.6208], ["O", 0.5327, 0.0023, 0.9489], ["O", 0.25, 0.2491, 0.938], ["O", 0.0874, 0.3863, 0.5601], ["O", 0.7779, 0.841, 0.7394], ["O", 0.7572, 0.6728, 0.9242], ["O", 0.5247, 0.1678, 0.7854], ["O", 0.7546, 0.3855, 0.7454], ["O", 0.4398, 0.0712, 0.8494], ["O", 0.1976, 0.9375, 0.7658], ["O", 0.0103, 0.7811, 0.7913], ["O", 0.2997, 0.5983, 0.5192], ["Si", 0.0662, 0.9897, 0.8769], ["Si", 0.7178, 0.7031, 0.5996], ["Si", 0.6266, 0.6309, 0.9236], ["O", 0.9519, 0.0199, 0.9006], ["Si", 0.7294, 0.8756, 0.7833], ["O", 0.3983, 0.3299, 0.6145], ["Si", 0.9276, 0.8183, 0.6334], ["Si", 0.1485, 0.4521, 0.7737], ["Si", 0.3906, 0.8044, 0.6857], ["O", 0.4528, 0.9099, 0.6636], ["O", 0.6593, 0.6565, 0.6399], ["Si", 0.6606, 0.6576, 0.5133], ["O", 0.7767, 0.8935, 0.9081], ["O", 0.7659, 0.1178, 0.8726], ["Si", 0.2727, 0.5099, 0.4839], ["O", 0.9046, 0.2374, 0.5518], ["O", 0.12, 0.6735, 0.8455], ["O", 0.3642, 0.6452, 0.8962], ["O", 0.0103, 0.4285, 0.4835], ["O", 0.0086, 0.4711, 0.9208], ["O", 0.3662, 0.3684, 0.9845], ["O", 0.227, 0.4384, 0.8122], ["Si", 0.7541, 0.2564, 0.8665], ["O", 0.8779, 0.9154, 0.4612], ["Si", 0.9173, 0.3667, 0.9283], ["Si", 0.2535, 0.9455, 0.4895], ["Si", 0.7857, 0.0265, 0.6463], ["Si", 0.9543, 0.4575, 0.6589], ["O", 0.1463, 0.0199, 0.4731], ["Si", 0.5253, 0.0263, 0.6651], ["O", 0.71, 0.331, 0.6683], ["O", 0.1059, 0.1453, 0.7795], ["O", 0.2616, 0.1609, 0.6014], ["Si", 0.4109, 0.9492, 0.9412], ["O", 0.0649, 0.4582, 0.6872], ["Si", 0.3204, 0.397, 0.8442], ["O", 0.3632, 0.8882, 0.8141], ["O", 0.2001, 0.286, 0.6726], ["O", 0.1779, 0.5736, 0.4554], ["O", 0.5885, 0.652, 0.8751], ["O", 0.4403, 0.3718, 0.9145], ["O", 0.9184, 0.3343, 0.6407], ["O", 0.5302, 0.9697, 0.5533], ["O", 0.097, 0.5983, 0.5552], ["O", 0.6424, 0.3064, 0.8887], ["O", 0.3722, 0.275, 0.8324], ["O", 0.7035, 0.1723, 0.7464], ["O", 0.7281, 0.092, 0.4734], ["O", 0.4284, 0.4832, 0.8409], ["Si", 0.1107, 0.6896, 0.7975], ["Si", 0.847, 0.7777, 0.9205], ["Si", 0.1031, 0.5475, 0.943], ["O", 0.0484, 0.3602, 0.7722], ["O", 0.4675, 0.6885, 0.8197], ["Si", 0.5972, 0.0909, 0.7545], ["Si", 0.1606, 0.0707, 0.6053], ["O", 0.2168, 0.9464, 0.608], ["O", 0.0691, 0.0815, 0.569], ["Si", 0.5805, 0.7495, 0.8368], ["O", 0.2545, 0.3994, 0.8862], ["Si", 0.2337, 0.6156, 0.5626], ["O", 0.8898, 0.4693, 0.5537], ["Si", 0.3672, 0.4604, 0.6239], ["Si", 0.5734, 0.3629, 0.9252], ["O", 0.5345, 0.0646, 0.7122], ["O", 0.0827, 0.2218, 0.5064], ["O", 0.5914, 0.7805, 0.5163], ["Si", 0.3939, 0.1961, 0.6047], ["Si", 0.8787, 0.907, 0.7154], ["Si", 0.0125, 0.4994, 0.5728], ["O", 0.3813, 0.9053, 0.8965], ["O", 0.6203, 0.5191, 0.6988], ["O", 0.3804, 0.4545, 0.4596], ["O", 0.7867, 0.0806, 0.9502], ["O", 0.9365, 0.0584, 0.5057], ["O", 0.4613, 0.1238, 0.6389], ["Si", 0.1955, 0.4154, 0.689], ["O", 0.9135, 0.7871, 0.9631], ["O", 0.0699, 0.593, 0.9883], ["Si", 0.7902, 0.2873, 0.6315], ["Si", 0.0173, 0.233, 0.7596], ["O", 0.7328, 0.2859, 0.8191], ["Si", 0.4478, 0.061, 0.5312], ["O", 0.5574, 0.8753, 0.8536], ["O", 0.2142, 0.0966, 0.7121], ["Si", 0.0764, 0.7391, 0.8847], ["O", 0.4714, 0.6922, 0.6839], ["Si", 0.768, 0.2691, 0.7722], ["Si", 0.4305, 0.6093, 0.8588], ["Si", 0.2012, 0.1253, 0.9361], ["Si", 0.4134, 0.1593, 0.8131], ["O", 0.0832, 0.5729, 0.7747], ["Si", 0.2982, 0.846, 0.7737], ["O", 0.2871, 0.4825, 0.6627], ["O", 0.9678, 0.9564, 0.7488], ["O", 0.0905, 0.1002, 0.6462], ["O", 0.2342, 0.7278, 0.7813], ["O", 0.3749, 0.8346, 0.7334], ["O", 0.041, 0.9816, 0.8289], ["O", 0.7768, 0.6804, 0.4898], ["Si", 0.208, 0.0728, 0.76], ["Si", 0.1298, 0.1732, 0.6847], ["Si", 0.8159, 0.0299, 0.9065], ["O", 0.3181, 0.0111, 0.5264], ["O", 0.6147, 0.4965, 0.9329], ["Si", 0.8104, 0.0026, 0.4933], ["O", 0.6911, 0.6233, 0.5604], ["O", 0.5588, 0.7009, 0.9572], ["O", 0.1251, 0.6668, 0.9215], ["O", 0.579, 0.5714, 0.4885], ["Si", 0.5572, 0.5984, 0.6647], ["O", 0.9262, 0.8167, 0.6827], ["O", 0.9964, 0.5292, 0.6198], ["O", 0.5832, 0.2837, 0.965], ["O", 0.4856, 0.5239, 0.6326], ["O", 0.2142, 0.816, 0.4961], ["O", 0.3044, 0.0386, 0.9504], ["O", 0.7431, 0.3365, 0.5888], ["O", 0.0606, 0.7993, 0.6223], ["O", 0.8172, 0.4099, 0.957], ["O", 0.4463, 0.1719, 0.5601], ["O", 0.2315, 0.4326, 0.7354], ["O", 0.0212, 0.2128, 0.7111], ["Si", 0.7308, 0.4354, 0.7002], ["O", 0.8519, 0.7217, 0.6107], ["O", 0.6335, 0.9728, 0.7772], ["O", 0.12, 0.1029, 0.9764], ["Si", 0.3089, 0.374, 0.9319], ["O", 0.3206, 0.1112, 0.7824], ["O", 0.8004, 0.152, 0.6288], ["Si", 0.0934, 0.3567, 0.5125], ["O", 0.6624, 0.826, 0.5897], ["O", 0.3518, 0.9278, 0.4531], ["O", 0.3783, 0.8567, 0.9771], ["Si", 0.9985, 0.1498, 0.5358], ["O", 0.2944, 0.5145, 0.5874], ["O", 0.6505, 0.0007, 0.6468], ["O", 0.8649, 0.3215, 0.8853], ["O", 0.9846, 0.2654, 0.9503], ["O", 0.2214, 0.4778, 0.9524], ["Si", 0.6313, 0.8809, 0.5468], ["O", 0.2237, 0.383, 0.4967], ["O", 0.9378, 0.746, 0.8854], ["O", 0.8927, 0.2138, 0.776], ["O", 0.83, 0.0175, 0.6925], ["O", 0.1556, 0.0864, 0.8923], ["Si", 0.8192, 0.3492, 0.5477], ["O", 0.4965, 0.0859, 0.4868]]}, "structure_after_r2scan": {"lattice_angstrom": [[11.771, 0.0, 0.0], [0.0, 11.771, 0.0], [0.0, 0.0, 33.158]], "sites_fractional": [["Al", 0.0113, 0.9933, 0.4509], ["In", 0.2865, 0.2899, 0.4357], ["Al", 0.0448, 0.5108, 0.4412], ["In", 0.2513, 0.7545, 0.4396], ["Al", 0.4749, 0.0055, 0.4441], ["In", 0.7564, 0.2539, 0.4511], ["Al", 0.5128, 0.5173, 0.4469], ["In", 0.7817, 0.7691, 0.4381], ["As", 0.1281, 0.3801, 0.3924], ["As", 0.3933, 0.1368, 0.3949], ["As", 0.1056, 0.8709, 0.3971], ["As", 0.4071, 0.6455, 0.3993], ["As", 0.6182, 0.3756, 0.4046], ["As", 0.9083, 0.1432, 0.4047], ["As", 0.6192, 0.8874, 0.4032], ["As", 0.905, 0.6237, 0.3999], ["Al", 0.0058, 0.2523, 0.3535], ["In", 0.2467, 0.0001, 0.3563], ["Al", 0.002, 0.7497, 0.3524], ["In", 0.2685, 0.5182, 0.3545], ["Al", 0.5106, 0.2611, 0.3537], ["In", 0.7631, 0.0162, 0.3598], ["Al", 0.514, 0.7653, 0.3543], ["In", 0.7536, 0.5011, 0.3577], ["As", 0.1142, 0.125, 0.3106], ["As", 0.3858, 0.375, 0.3106], ["As", 0.1142, 0.625, 0.3106], ["As", 0.3858, 0.875, 0.3106], ["As", 0.6142, 0.125, 0.3106], ["As", 0.8858, 0.375, 0.3106], ["As", 0.6142, 0.625, 0.3106], ["As", 0.8858, 0.875, 0.3106], ["Al", 0.0, 0.0, 0.2662], ["In", 0.25, 0.25, 0.2662], ["Al", 0.0, 0.5, 0.2662], ["In", 0.25, 0.75, 0.2662], ["Al", 0.5, 0.0, 0.2662], ["In", 0.75, 0.25, 0.2662], ["Al", 0.5, 0.5, 0.2662], ["In", 0.75, 0.75, 0.2662], ["As", 0.1142, 0.375, 0.2219], ["As", 0.3858, 0.125, 0.2219], ["As", 0.1142, 0.875, 0.2219], ["As", 0.3858, 0.625, 0.2219], ["As", 0.6142, 0.375, 0.2219], ["As", 0.8858, 0.125, 0.2219], ["As", 0.6142, 0.875, 0.2219], ["As", 0.8858, 0.625, 0.2219], ["Al", 0.0, 0.25, 0.1775], ["In", 0.25, 0.0, 0.1775], ["Al", 0.0, 0.75, 0.1775], ["In", 0.25, 0.5, 0.1775], ["Al", 0.5, 0.25, 0.1775], ["In", 0.75, 0.0, 0.1775], ["Al", 0.5, 0.75, 0.1775], ["In", 0.75, 0.5, 0.1775], ["As", 0.1142, 0.125, 0.1331], ["As", 0.3858, 0.375, 0.1331], ["As", 0.1142, 0.625, 0.1331], ["As", 0.3858, 0.875, 0.1331], ["As", 0.6142, 0.125, 0.1331], ["As", 0.8858, 0.375, 0.1331], ["As", 0.6142, 0.625, 0.1331], ["As", 0.8858, 0.875, 0.1331], ["Al", 0.9926, 0.0033, 0.0867], ["In", 0.2482, 0.2492, 0.089], ["Al", 0.9985, 0.4945, 0.088], ["In", 0.248, 0.751, 0.0893], ["Al", 0.5002, 0.0016, 0.0884], ["In", 0.7597, 0.2427, 0.087], ["Al", 0.4981, 0.5056, 0.0907], ["In", 0.7451, 0.7555, 0.0883], ["As", 0.0962, 0.3536, 0.0439], ["As", 0.3938, 0.1321, 0.0435], ["As", 0.1015, 0.8618, 0.044], ["As", 0.3868, 0.6285, 0.0444], ["As", 0.6084, 0.3787, 0.0492], ["As", 0.8698, 0.1055, 0.0376], ["As", 0.6024, 0.8707, 0.0417], ["As", 0.873, 0.6191, 0.0464], ["Al", 0.0128, 0.1997, 0.9926], ["In", 0.2496, 0.9911, 0.0112], ["Al", 0.9955, 0.7214, 0.9998], ["In", 0.2504, 0.4815, 0.0147], ["Al", 0.4787, 0.2911, 0.0003], ["In", 0.6745, 0.0081, 0.986], ["Al", 0.4755, 0.7573, 0.9946], ["In", 0.7453, 0.4857, 0.0016], ["Si", 0.1929, 0.8167, 0.6202], ["O", 0.8315, 0.9246, 0.81], ["O", 0.752, 0.3414, 0.5045], ["O", 0.245, 0.7355, 0.5851], ["O", 0.6816, 0.7623, 0.8045], ["O", 0.8401, 0.5037, 0.6826], ["Si", 0.4216, 0.9259, 0.8518], ["O", 0.1163, 0.87, 0.8872], ["Si", 0.9631, 0.917, 0.795], ["O", 0.7458, 0.9384, 0.5279], ["O", 0.2629, 0.7876, 0.6617], ["O", 0.8601, 0.9404, 0.6206], ["O", 0.5326, 0.9981, 0.9473], ["O", 0.2609, 0.247, 0.9369], ["O", 0.0835, 0.3851, 0.5595], ["O", 0.7749, 0.8443, 0.7393], ["O", 0.7614, 0.6764, 0.9319], ["O", 0.5172, 0.1659, 0.787], ["O", 0.7528, 0.3838, 0.7439], ["O", 0.4212, 0.0625, 0.8476], ["O", 0.1866, 0.9331, 0.7656], ["O", 0.0013, 0.7853, 0.7906], ["O", 0.2998, 0.5971, 0.5202], ["Si", 0.063, 0.993, 0.876], ["Si", 0.7133, 0.7052, 0.5995], ["Si", 0.6306, 0.6368, 0.9238], ["O", 0.949, 0.022, 0.9001], ["Si", 0.7252, 0.8784, 0.7832], ["O", 0.3932, 0.33, 0.6145], ["Si", 0.9224, 0.8205, 0.6333], ["Si", 0.1229, 0.4487, 0.7726], ["Si", 0.3844, 0.8039, 0.6855], ["O", 0.448, 0.9094, 0.6641], ["O", 0.652, 0.6597, 0.6394], ["Si", 0.6584, 0.6579, 0.5132], ["O", 0.7753, 0.8961, 0.9099], ["O", 0.7632, 0.1203, 0.8718], ["Si", 0.2718, 0.5107, 0.4845], ["O", 0.9018, 0.2366, 0.5513], ["O", 0.1102, 0.6732, 0.8438], ["O", 0.3573, 0.6443, 0.887], ["O", 0.0089, 0.4282, 0.4824], ["O", 0.0038, 0.4776, 0.9209], ["O", 0.3671, 0.3743, 0.9827], ["O", 0.1908, 0.4285, 0.8131], ["Si", 0.7533, 0.2592, 0.8656], ["O", 0.8779, 0.9137, 0.4605], ["Si", 0.9199, 0.3663, 0.9273], ["Si", 0.2526, 0.9449, 0.4899], ["Si", 0.7792, 0.0281, 0.6461], ["Si", 0.9488, 0.4581, 0.6571], ["O", 0.1435, 0.0162, 0.4734], ["Si", 0.519, 0.0267, 0.6654], ["O", 0.7047, 0.3326, 0.6669], ["O", 0.1038, 0.1482, 0.7767], ["O", 0.2585, 0.1616, 0.5996], ["Si", 0.4098, 0.9463, 0.9405], ["O", 0.0594, 0.4567, 0.6852], ["Si", 0.2936, 0.3858, 0.8409], ["O", 0.3502, 0.8743, 0.8143], ["O", 0.1948, 0.2826, 0.6742], ["O", 0.1772, 0.5748, 0.4559], ["O", 0.6098, 0.6617, 0.8759], ["O", 0.4399, 0.385, 0.9115], ["O", 0.9128, 0.3355, 0.6387], ["O", 0.5278, 0.9706, 0.5521], ["O", 0.0937, 0.597, 0.5537], ["O", 0.6423, 0.3131, 0.8872], ["O", 0.3476, 0.2653, 0.829], ["O", 0.6916, 0.1751, 0.7457], ["O", 0.7253, 0.0888, 0.4702], ["O", 0.3954, 0.477, 0.83], ["Si", 0.0966, 0.6882, 0.7959], ["Si", 0.8477, 0.782, 0.923], ["Si", 0.1027, 0.5515, 0.9418], ["O", 0.0243, 0.3572, 0.7675], ["O", 0.4782, 0.6768, 0.8155], ["Si", 0.5882, 0.0914, 0.7546], ["Si", 0.1578, 0.0711, 0.6032], ["O", 0.2134, 0.9471, 0.6074], ["O", 0.0679, 0.0789, 0.5663], ["Si", 0.5833, 0.7448, 0.8373], ["O", 0.2463, 0.3943, 0.8854], ["Si", 0.2297, 0.6155, 0.5629], ["O", 0.8866, 0.4681, 0.552], ["Si", 0.362, 0.4598, 0.6248], ["Si", 0.5724, 0.3695, 0.9236], ["O", 0.526, 0.0661, 0.7122], ["O", 0.0798, 0.2225, 0.5052], ["O", 0.5894, 0.7809, 0.5154], ["Si", 0.3907, 0.1966, 0.6042], ["Si", 0.8744, 0.9108, 0.7151], ["Si", 0.0089, 0.4987, 0.5715], ["O", 0.377, 0.8972, 0.8967], ["O", 0.6167, 0.5201, 0.6982], ["O", 0.3795, 0.4564, 0.4598], ["O", 0.7828, 0.0877, 0.9492], ["O", 0.9323, 0.0613, 0.5039], ["O", 0.4548, 0.1238, 0.6389], ["Si", 0.1888, 0.4129, 0.6895], ["O", 0.9214, 0.7973, 0.9639], ["O", 0.0748, 0.5997, 0.9872], ["Si", 0.7845, 0.288, 0.6301], ["Si", 0.0056, 0.226, 0.7566], ["O", 0.7329, 0.2893, 0.8181], ["Si", 0.4459, 0.0634, 0.5307], ["O", 0.5478, 0.871, 0.8508], ["O", 0.2023, 0.0857, 0.7091], ["Si", 0.0711, 0.7404, 0.8834], ["O", 0.4656, 0.6922, 0.6838], ["Si", 0.7624, 0.2675, 0.771], ["Si", 0.4046, 0.6019, 0.8472], ["Si", 0.2036, 0.1268, 0.9353], ["Si", 0.4004, 0.1515, 0.8112], ["O", 0.0617, 0.5719, 0.7738], ["Si", 0.2862, 0.8399, 0.7729], ["O", 0.285, 0.4779, 0.6647], ["O", 0.9636, 0.9615, 0.7482], ["O", 0.084, 0.1029, 0.6429], ["O", 0.2211, 0.7207, 0.7787], ["O", 0.3654, 0.8316, 0.7332], ["O", 0.0363, 0.9877, 0.828], ["O", 0.7753, 0.6797, 0.4898], ["Si", 0.2004, 0.0674, 0.7572], ["Si", 0.1214, 0.1692, 0.6829], ["Si", 0.8133, 0.0332, 0.9062], ["O", 0.3161, 0.014, 0.5263], ["O", 0.6201, 0.5009, 0.9336], ["Si", 0.8084, 0.0025, 0.4916], ["O", 0.6878, 0.6246, 0.5604], ["O", 0.5527, 0.7025, 0.9557], ["O", 0.1267, 0.6685, 0.9191], ["O", 0.5775, 0.5708, 0.4887], ["Si", 0.552, 0.5992, 0.6646], ["O", 0.9222, 0.8202, 0.6825], ["O", 0.9916, 0.5305, 0.6183], ["O", 0.5784, 0.286, 0.9622], ["O", 0.4806, 0.5237, 0.6327], ["O", 0.216, 0.8148, 0.4972], ["O", 0.3049, 0.0378, 0.9491], ["O", 0.7381, 0.3362, 0.5872], ["O", 0.0553, 0.8017, 0.622], ["O", 0.8196, 0.3989, 0.9577], ["O", 0.4462, 0.1734, 0.5601], ["O", 0.2155, 0.4315, 0.7367], ["O", 0.0099, 0.2045, 0.7083], ["Si", 0.7269, 0.436, 0.6991], ["O", 0.8471, 0.7225, 0.6112], ["O", 0.6272, 0.9734, 0.7763], ["O", 0.1235, 0.1066, 0.9761], ["Si", 0.3097, 0.3762, 0.9304], ["O", 0.3187, 0.1015, 0.7769], ["O", 0.7943, 0.1527, 0.6277], ["Si", 0.0913, 0.3571, 0.5118], ["O", 0.6602, 0.8283, 0.5887], ["O", 0.3511, 0.9277, 0.4536], ["O", 0.3768, 0.8578, 0.9777], ["Si", 0.9959, 0.1504, 0.5345], ["O", 0.2864, 0.5156, 0.5894], ["O", 0.644, 0.0027, 0.6467], ["O", 0.866, 0.3215, 0.8845], ["O", 0.9954, 0.2678, 0.9476], ["O", 0.2193, 0.4787, 0.9505], ["Si", 0.629, 0.882, 0.5457], ["O", 0.2223, 0.3846, 0.4974], ["O", 0.9328, 0.746, 0.8865], ["O", 0.8829, 0.2016, 0.7738], ["O", 0.8247, 0.0204, 0.692], ["O", 0.1535, 0.0879, 0.892], ["Si", 0.816, 0.3478, 0.5466], ["O", 0.4934, 0.0896, 0.4862]]}, "definitions": "The barrier for holes is the channel's valence edge less the insulator's, and that for electrons is the insulator's conduction edge less the channel's. By our own rule, the glass's valence edge passes over one filled level for every 20 anions, which in oxides usually puts it 0.2 to 0.7 eV under the highest, and with nitrogen can put it further. Its conduction edge passes over up to as many empty levels that are spread over fewer than ten atoms.", "run_times": ["r²SCAN and HSE06 on the channel's crystal in our DFT code (8 atoms): 322 s on 16 vCPUs (Intel Xeon).", "melt, quench and vibrations of the glass with PET-MAD, 6 runs (117 atoms): 2,438 to 2,602 s each on 4 vCPUs (AMD EPYC).", "r²SCAN relaxation of the glass in our DFT code, 6 runs (117 atoms): 114 to 294 s each on 16 vCPUs (AMD EPYC, Intel Xeon).", "levels of the glass in our DFT code, once with HSE06 and twice with dielectric-dependent PBE0, 6 runs (117 atoms): 205 to 374 s each on 16 vCPUs (AMD EPYC, Intel Xeon).", "melt and quench of the insulator on the channel with PET-MAD, 10 runs (259 atoms): 1,025 to 1,640 s each on 16 vCPUs (AMD EPYC).", "r²SCAN relaxation of the stack in our DFT code, 10 runs (259 atoms): 220 to 380 s each on 16 vCPUs (AMD EPYC, Intel Xeon)."]}